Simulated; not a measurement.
{"formula": "Sr3CaSn4O12", "space_group": "Pm", "property": "surface energy and band edges", "of": {"face": "(1 0 0)", "terminations": ["2 O, with O at 0.82 Å and Sr2Sn2 at 1.23 Å beneath it as cut", "2 O, with O at 0.76 Å beneath it as cut"]}, "method": {"name": "r²SCAN on a slab", "program": "dft"}, "notes": ["The slab's two sides differ, so its energy and stress are their means, and any pair of numbers is in the order of the terminations.", "The slab is bare and stoichiometric. A learned potential (PET-OMat) chose its cut.", "The values leave out spin–orbit coupling.", "The remaining notes are on the crystal's structure and ground state.", "The gap in r²SCAN is typically 20 to 30% too narrow, by our tests."], "caution": "Some of these results are doubtful; see the notes after them.", "values": {"mean_surface_energy_J_per_m2": null, "ionisation_energy_eV": null, "electron_affinity_eV": null}, "structure": {"cell": {"a": 5.672, "b": 8.047, "c": 5.721, "beta": 89.93}, "sites": [["Sr", "1a", 0, 0, 0], ["Sr", "1a", 0.4836, 0, 0.4932], ["Sr", "1b", 0.4975, 0.5, 0.5594], ["Ca", "1b", 0.9841, 0.5, 0.0738], ["Sn", "2c", 0.4922, 0.2523, 0.0279], ["Sn", "2c", 0.993, 0.2517, 0.5307], ["O", "1a", 0.5627, 0, 0.0372], ["O", "1a", 0.9206, 0, 0.5507], ["O", "1b", 0.0632, 0.5, 0.4916], ["O", "1b", 0.4007, 0.5, 0.0158], ["O", "2c", 0.2069, 0.2113, 0.244], ["O", "2c", 0.2836, 0.2151, 0.7393], ["O", "2c", 0.708, 0.288, 0.3127], ["O", "2c", 0.787, 0.299, 0.8224]], "relaxed_in": "r²SCAN", "starting_structure": "a calculated one from the Materials Project", "slab": {"atoms": 60, "thickness_A": 17.0, "surface_cell": {"a": 5.72, "b": 8.05, "gamma": 90.0}}}, "ground_state": {"method": "r²SCAN", "program": "dft", "energy_above_hull_meV_per_atom": 8, "magnetic_order": "none"}, "notes_on_the_results": {"notes": ["As cut, the slab has an electric field inside, from a polar cut or from charge that passes between its sides, and it wasn't relaxed. Another termination of this face needn't have one. Such a field tilts a slab's levels, and makes its energy depend on its thickness. So its figures are unreliable, and none is given as a value.", "The cut breaks 8.7 Sn–O (2.06 to 2.08 Å), 8.7 Sr–O (2.49 to 2.75 Å) and 4.3 Ca–O (2.69 Å) bonds per nm², besides 2.2 Sr–O (3.23 Å) contacts, for the two new faces together."], "on_the_method": {"known_error": "None applies, since it gives no value."}}, "run_times": {"this_property": ["The learned potential PET-OMat, first guess at the structure, which DFT may not use (20 atoms): 10 s on 4 vCPUs (AMD EPYC).", "The learned potential PET-OMat, screening and relaxations of candidate slabs, 5 runs (at most 128 atoms): from 1.7 min (1 face) to 7.4 min (13 faces) on 16 vCPUs (AMD EPYC), summing to 19 min.", "r²SCAN single point, 20 runs: from 21 s (40 atoms, 9 k-points, cell with vacuum) to 11 min (100 atoms, 60 k-points, cell with vacuum) on 16 vCPUs, summing to 32 min.", "r²SCAN single point, 5 runs (20 atoms): from 16 s (48 k-points) to 42 s (72 k-points) on 4 vCPUs (Intel Xeon), summing to 2.5 min.", "r²SCAN relaxation in a fixed cell, 6 runs (cell with vacuum): from 34 s (40 atoms, 9 k-points, 6 steps) to 96 s (100 atoms, 6 k-points, 7 steps) on 16 vCPUs (Intel Xeon), summing to 5.7 min.", "r²SCAN single point with band energies, 3 runs (cell with vacuum): from 2.1 min (60 atoms, 16 k-points, bands at 38 k-points) to 9.3 min (100 atoms, 12 k-points, bands at 22 k-points) on 16 vCPUs (Intel Xeon), summing to 15 min.", "r²SCAN single point with band energies, 2 runs (20 atoms, bands at 1 k-point): 13 s (32 k-points) and 13 s (36 k-points) on 4 vCPUs (Intel Xeon).", "HSE06 single point (20 atoms, 32 k-points): 26 s on 16 vCPUs (AMD EPYC).", "HSE06 single point, 3 runs (cell with vacuum): from 39 s (40 atoms, 9 k-points) to 2.6 min (60 atoms, 6 k-points) on 16 vCPUs, summing to 5.0 min.", "Together these used 21 vCPU-hours.", "These runs were for 9 cuts of its faces together."]}}